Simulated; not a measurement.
{"formula": "CsPrS2", "space_group": "R-3m", "property": "Seebeck coefficient against doping and temperature", "of": {"carriers": "electrons"}, "method": {"name": "Boltzmann equation at a constant relaxation time, on r²SCAN's bands with spin–orbit coupling and without rVV10", "program": "VASP 6.6.1 and BoltzTraP2 26.3.1", "known_error": "In our only tests with gaps over 1 eV in r²SCAN, on three oxides and TiCoSb, whose gaps reach 2.2 eV, it fell short of all 14 measured coefficients, typically by a third. Our checks add no k-points between the lines that a note describes, so a value can occasionally be off by several times what they show, above all where many bands cross near an edge, as in a supercell."}, "notes": ["The bands are VASP's, with its own PAW files, since our DFT code can't give spin–orbit coupling with the PAW files that we made to hold 4f in the core. So their gap without the coupling can differ from the ground state's.", "Each mass is that of one parabolic band with as many electrons and the same conductivity or Seebeck coefficient.", "The values without an axis are for grains of all orientations side by side.", "While one sign of carrier conducts, the coefficient depends on how the relaxation time changes with energy, and not on its length. The second set of values has scattering in proportion to the density of states, which in doped crystals missed measurements by more, nearly always falling short, and sometimes had the wrong sign.", "The highest power factor is sought among the dopings of 10¹⁷ to 10²¹ per cm³ that give the coefficient the carriers' own sign, and leave the Fermi level within 0.5 eV of the gap.", "Doping only moves the Fermi level in the static crystal's bands, which is crude at 10²¹ per cm³. Phonon drag and polarons are left out, and whether the crystal can be so doped or so heated isn't calculated.", "The remaining notes are on the crystal's structure and ground state.", "Pr is calculated as trivalent, with its 4f electrons held in the core, so their moment and levels are left out. Its PAW file is pslibrary's, regenerated with an added f projector that was set by agreement with VASP.", "The gap in r²SCAN+rVV10 is usually too narrow, but the 4f levels that are left out, above all Pr's and Tb's, can really lie inside a wide gap, and make the real one narrower still."], "structure": {"cell": {"a": 4.242, "c": 24.194}, "sites": [["Cs", "3a", 0, 0, 0], ["Pr", "3b", 0, 0, 0.5], ["S", "6c", 0, 0, 0.23]], "relaxed_in": "r²SCAN+rVV10", "starting_structure": "a calculated one from the Materials Project"}, "values": {"net_doping_per_cm3": [1e+18, 1e+19, 1e+20, 1e+21], "seebeck_coefficient_microvolt_per_K": {"300 K": [-523, -326, -146, -39], "600 K": [-614, -416, -224, -75], "900 K": [-667, -469, -274, -107]}, "seebeck_coefficient_with_scattering_by_density_of_states_microvolt_per_K": {"300 K": [-477, -282, -109, -21], "600 K": [-565, -368, -179, -42], "900 K": [-616, -418, -225, -65]}, "seebeck_coefficient_by_axis_microvolt_per_K": {"a": {"300 K": [-523, -327, -146, -40], "600 K": [-615, -417, -226, -78], "900 K": [-670, -472, -277, -112]}, "c": {"300 K": [-521, -325, -144, -36], "600 K": [-610, -412, -221, -67], "900 K": [-659, -461, -266, -91]}}, "conductivity_over_relaxation_time_1e18_per_ohm_m_s": {"300 K": [0.054, 0.54, 5.3, 48], "600 K": [0.052, 0.52, 5.1, 47], "900 K": [0.05, 0.5, 5.0, 46]}, "conductivity_over_relaxation_time_by_axis_1e18_per_ohm_m_s": {"a": {"300 K": [0.059, 0.58, 5.8, 53], "600 K": [0.057, 0.57, 5.6, 53], "900 K": [0.055, 0.55, 5.5, 52]}, "c": {"300 K": [0.044, 0.44, 4.3, 37], "600 K": [0.042, 0.42, 4.2, 36], "900 K": [0.04, 0.4, 3.9, 34]}}, "fermi_level_above_the_conduction_band_bottom_eV": {"300 K": [-0.09, -0.03, 0.05, 0.27], "600 K": [-0.24, -0.12, 0.02, 0.26], "900 K": [-0.41, -0.23, -0.04, 0.25]}, "conductivity_mass_in_electron_masses": {"300 K": [0.52, 0.52, 0.53, 0.59], "600 K": [0.54, 0.54, 0.55, 0.6], "900 K": [0.56, 0.56, 0.57, 0.62]}, "seebeck_mass_in_electron_masses": {"300 K": [1.3, 1.3, 1.3, 1.3], "600 K": [1.3, 1.3, 1.3, 1.3], "900 K": [1.3, 1.3, 1.3, 1.3]}, "highest_power_factor_over_relaxation_time_1e10_W_per_m_K2_s": {"300 K": 11, "600 K": 31, "900 K": 54}, "doping_at_that_power_factor_per_cm3": {"300 K": 1e+20, "600 K": 3e+20, "900 K": 6e+20}, "seebeck_coefficient_at_that_power_factor_microvolt_per_K": {"300 K": -133, "600 K": -137, "900 K": -140}, "gap_of_these_bands_eV": 2.42}, "ground_state": {"method": "r²SCAN+rVV10", "program": "our DFT code", "energy_above_hull_meV_per_atom": 0, "magnetic_order_without_4f_moments": "none"}, "notes_on_the_results": {"notes": ["The bands have a gap of 2.42 eV, against a gap of 2.48 eV without spin–orbit coupling. The 4f electrons of Pr are held in the core. That leaves out their moments, which would scatter the carriers, and their levels, which may lie in the gap and trap them.", "Within 0.3 eV of their bottom, the conduction bands have minima at the zone-boundary point k = (0, 0.5, 1) (3 valleys). Here k is in the reciprocal axes of the conventional cell. Valleys with a barrier of under 15 meV between them count as one. Where two bands cross, the interpolation can make the crossing look like a valley.", "The sums count the calculated bands' states within 1.2 eV of the band edges, with BoltzTraP2's limit on the Fermi function's argument (fd._FD_XMAX) set to 60. For the second set, our script finds the mean squared velocity at each energy in bins of 0.005 meV, on up to eight randomly shifted k-meshes.", "BoltzTraP2 interpolated the bands from 1,171 k-points that symmetry leaves distinct, and misses further points near the edges by about 1 meV. The crystal's lattice planes lie up to 8.1 Å apart, so each k-point near a band edge was put on a line of 16 across the zone, at right angles to those planes. As a check, the sums were repeated with lines of half as many, and with a Fourier series that is smoother from one line to the next, each time with other random shifts. That changes the given tables of Seebeck coefficients and conductivities by 1% or less, with a coefficient's size taken as at least 86 μV/K and at most 500."]}, "run_times": {"this_property": ["VASP, r²SCAN single point, 2 runs (4 atoms): 15 s (49 k-points, light settings) and 37 s (196 k-points) on 4 vCPUs.", "VASP, r²SCAN single point with band energies (4 atoms, 81 k-points, bands at 59 k-points): 84 s on 4 vCPUs (AMD EPYC).", "VASP, r²SCAN+SOC single point with band energies, 7 runs (4 atoms, 81 k-points): from 9.6 min (bands at 48 k-points) to 69 min (bands at 238 k-points) on 4 vCPUs, summing to 3.5 h.", "BoltzTraP2, band interpolation and Boltzmann transport, 3 runs (4 atoms, 4 bands): from 8 s (591 irreducible k-points) to 18 s (1,171 irreducible k-points) on 4 vCPUs (AMD EPYC), summing to 39 s.", "BoltzTraP2, band interpolation and search for valleys (4 atoms, 4 bands, 226 irreducible k-points): 4 s on 4 vCPUs (AMD EPYC).", "Together these used 14 vCPU-hours."]}}